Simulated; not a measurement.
{"formula": "HgCd3Te4", "space_group": "P-43m", "property": "point defect", "of": {"defect": "Cd vacancy"}, "method": {"name": "r²SCAN+rVV10 supercell at one k-point, searched from several starting structures in PBEsol, corrected for its size, and set against HSE06's band edges", "program": "VASP 6.6.1, with our DFT code for the band edges and the permittivity, and pydefect 0.10.1 for the correction", "known_error": "This sort of defect wasn't checked systematically, but donors' levels deeper than 0.1 eV were 0.4 eV from measured ones on average, and anion vacancies' 0.6 eV; formation energies were 0.5 eV off for Schottky and Frenkel pairs, nearly all in halides, and a like calculation of neutral oxygen vacancies was 0.8 eV off."}, "notes": ["Charges from +4 to −2 were calculated, in a supercell of 48 atoms whose images lie 11.3 Å apart. There, at one mean-value k-point, away from Γ, VASP relaxed 28 defect structures with PBEsol, and then, with r²SCAN+rVV10, the best at each charge that the defect held. A relaxation stops, often at its first step in the second functional, once it is predicted to gain under 4 meV more in the first or 8 meV in the second, and that gain is counted. One that runs out of steps may have up to 50 meV left. The size correction (after Kumagai and Oba) uses a static permittivity of 13.2.", "At a charge of 0 or above, the vacancy's holes can bond the anions around it in many ways. So further starting structures brought those anions together, or moved one towards the empty site. The most promising new structures, if any, were also relaxed in r²SCAN+rVV10, and count where it finds them clearly lower. A still lower one isn't ruled out.", "The remaining notes are on the crystal's structure and ground state.", "The ground state's two gaps alone don't show whether spin–orbit coupling has inverted the bands.", "Without spin–orbit coupling, a narrow gap in r²SCAN+rVV10 of a compound of Sb, Te, Hg or Tl can be too wide as well as too narrow.", "With spin–orbit coupling a gap in r²SCAN+rVV10 is usually too narrow, unless the bands are inverted, so it needn't be nearer the real one than the gap without."], "caution": "Some of these results are doubtful; see the notes after them.", "values": {"host_band_gap_eV": 1.12, "stable_charges": [0, -2], "further_charges_may_be_stable": true, "transition_levels": [{"charges": "0/-2", "above_valence_band_eV": 0.36, "below_conduction_band_eV": 0.77}], "formation_energy_with_fermi_level_at_valence_band_top_eV": {"+4": 2.31, "+3": 1.88, "+2": 1.63, "0": 1.54, "-2": 2.25}, "formation_energy_with_fermi_level_in_mid_gap_eV": 1.13, "growth_for_these_energies": {"favours_the_defect": "most", "chemical_potentials_from_elements_at_0_K_eV": {"Cd": -1.03}, "in_equilibrium_with": ["elemental Te", "solid CdTe from the Materials Project"]}, "opposite_growth": {"chemical_potentials_from_elements_at_0_K_eV": {"Cd": -0.71}, "in_equilibrium_with": ["elemental Hg", "solid CdTe from the Materials Project", "solid HgTe from the Materials Project"], "adds_to_formation_energy_eV": 0.32}}, "structure": {"cell": {"a": 6.519}, "sites": [["Hg", "1a", 0, 0, 0], ["Cd", "3c", 0, 0.5, 0.5], ["Te", "4e", 0.2506, 0.2506, 0.2506]], "relaxed_in": "r²SCAN+rVV10", "starting_structure": "an ordered model of a disordered alloy, made by putting other elements into a structure from the Materials Project or the Crystallography Open Database and relaxing it with the learned potential PET-OMat"}, "ground_state": {"method": "r²SCAN+rVV10", "program": "our DFT code", "energy_above_hull_meV_per_atom": 4, "magnetic_order": "none"}, "notes_on_the_results": {"notes": ["Aligned by the mean electrostatic potential, HSE06's valence-band top lies 0.21 eV below r²SCAN+rVV10's, and its conduction-band bottom 0.21 eV above r²SCAN+rVV10's, whose gap is 0.70 eV with the supercell's settings. These values leave out spin–orbit coupling, which narrows the ground state's gap by 0.26 eV. Unless it is said below, a deep level stays put while those edges move, so its depth changes by that edge's shift.", "The level (0/−2) takes more than one electron at once, but there the charge −1 lies 0.02 eV higher with its hole self-trapped (and its self-interaction taken out), so near that a negative U isn't shown. No positive state was found to be stable in the gap (though the crossing (+2/0) lies only 0.04 eV inside the valence band).", "At a charge of −2, its 4 nearest Te (at first 2.82 Å away) move about 0.3 Å inwards. At a charge of 0, its 4 nearest Te (at first 2.82 Å away) move by 0.3 to 0.7 Å inwards, and two Te have formed a bond of 2.83 Å.", "At a charge of +2 it or the atoms near it can rearrange, but the best such structure that was found misses being stable by 0.08 eV where it comes nearest: its 4 nearest Te (at first 2.82 Å away) move about 0.65 Å inwards, and 4 atoms have between them formed 2 Te–Te bonds of 2.84 Å.", "These energies put the crystal 4 meV per atom above its competing phases of other formulas, which is within the functional's error, so it is taken as level with them, which narrows the chemical potentials' range or fixes them.", "The following capture's numbers are only for information, and aren't settled, since one of its two states is never stable. At a charge of −1 the defect can capture an electron from the conduction-band bottom, which frees 0.79 eV. The atoms then move, by 9.4 amu^½ Å in mass-weighted distance, and give 0.44 eV to phonons, so the emission peaks at 0.35 eV. Of that relaxation, 0.10 eV is the correction for the cell's size, mostly for the ions' polarisation beyond it. The motion and its forces are only those within the cell. By the forces that set off that motion, the phonons' mean energy is 8 meV, and so the Huang–Rhys factor is 52. That makes the band 0.14 eV wide at half its height in the cold, and 0.35 eV at 300 K. The two states' parabolas cross 0.07 eV up, which is the classical barrier to capture without light. Any error in HSE06's gap passes into these energies. This capture is at the level (−1/−2), 0.33 eV above the valence-band top and 0.79 eV below the conduction-band bottom. That isn't among the levels above, since the state at a charge of −1 misses being stable by 0.02 eV where it comes nearest. In that state the hole traps itself. 58% of its orbital is on one Te, with 7% on another Te, 4.4 Å away. The first Te's bond to Hg, of 2.77 Å, lengthens by 0.12 Å, and its 2 bonds to Cd, of 2.80 Å, lengthen by 0.06 Å. The Te moves 0.49 Å relative to those neighbours.", "These numbers aren't settled, and are only for information. With the Fermi level at the valence-band top, the formation energy came out at 1.89 eV at a charge of +1.", "With the Fermi level at the valence-band top, the formation energy is 1.92 eV at a charge of −1. By these runs that charge is never stable.", "Another form of this crystal is 1 meV per atom lower, so this one may be unstable to a distortion that this supercell can't hold."]}, "run_times": {"this_property": ["Our DFT code, r²SCAN single point, 2 runs (8 atoms): 6 s (32 k-points) and 10 s (128 k-points) on 4 vCPUs (AMD EPYC).", "Our DFT code, r²SCAN single point with band energies, 3 runs (8 atoms, 5×5×5 k-mesh): from 9 s (bands at 2 k-points) to 16 s (bands at 36 k-points) on 4 vCPUs (AMD EPYC), summing to 35 s.", "Our DFT code, HSE06 single point (8 atoms, 54 k-points): 28 s on 16 vCPUs (AMD EPYC).", "Our DFT code, r²SCAN DFPT Γ-point phonons, permittivity and Born charges with their ground state (8 atoms, 128 k-points, further k-points of its own for the field's response): 70 s on 16 vCPUs (AMD EPYC).", "pydefect, finite-size charge corrections, 37 runs: 2 s each on 4 vCPUs, summing to 74 s.", "Its runs, timed or not, include those on the perfect crystal, and any on an element, but not those behind its hull of competing phases."]}}